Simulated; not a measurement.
{"material": "amorphous SiO₂/largely crystalline HfO₂ with an oxide layer of 50% Ga and 50% Zr", "family": "dipole layers between amorphous silica and largely crystalline hafnia", "design": {"dopant": "Zr", "codopant": "Ga", "share": 50}, "added_cations_1e14_per_cm2": {"Ga": 3.63, "Zr": 3.63}, "method": "Learned potentials made this structure. NEP89 quenched the two films, and PET-MAD relaxed them, and then, with every mass set to 25 u, melted the middle of the stack at 5000 K, held it at 3200 K for 4.5 ps, cooled it to 1400 K in 9 ps and then to 100 K, and relaxed it. r²SCAN at 500 eV (PAW, Γ point, dipole correction) then relaxed it for up to 12 steps, towards 0.12 eV/Å. Atoms tagged 0 stayed where the potentials put them, and those tagged 2 moved as one body. The undoped stacks' and crystalline oxides' values were calculated beforehand in the DFT code, with the same PAW files. A threshold shift is the vacuum step of a blank, which is the same stack with a layer of HfO₂, less this stack's.", "check_against_measurements": "This method missed its check: for six elements, differences between mean shifts were 0.32 V off, where 0.25 was allowed and predicting no change gives 0.44. That supports a large change's direction, and not its size. The other quantities are unchecked. No measured shift was compared for Ga. No measured shift was compared for Zr.", "limits": "There is no silicon channel, gate metal or fixed charge, and the layer was put at the interface by hand. The potentials have no explicit long-range electrostatics. PET-MAD's energies favour large dipoles more than r²SCAN's do, so it probably exaggerates differences between layers. The slab's free faces can set its gap. The melt's height is fixed by an assumed volume for each oxide, which the added thickness mostly repeats.", "note": "This is one small glass. Its step scatters from glass to glass by 0.6 to 1.2 V, depending on the layer, so only the mean of many is a prediction. A state's shares are as the DFT code divides it among the atoms, and another division would give other shares.", "zero_of_the_shifts": "The blank only adds HfO₂ to HfO₂, which should shift nothing, yet its vacuum step lies 0.26 ± 0.05 V from that of the stack with no layer, for an unknown cause. So the zero of these shifts is unsure by about that much, and those from the blank were mostly more negative than the measured ones.", "threshold_shift_of_all_cells_V": {"mean": 0.006, "standard_error": 0.062, "cells": 125, "mean_from_the_stack_with_no_layer": 0.278}, "r2SCAN": {"vacuum_step_hafnia_less_silica_eV": -1.601, "slab_gap_eV": 4.086, "highest_filled_state_shares": {"O": 0.93, "Si": 0.0, "Hf": 0.03, "Zr": 0.03, "Ga": 0.0}, "lowest_empty_state_shares": {"O": 0.39, "Si": 0.0, "Hf": 0.6, "Zr": 0.0, "Ga": 0.0}, "threshold_shift_V": 0.456, "largest_force_left_eV_per_angstrom": 0.062, "dopants": {"Ga": {"effective_coordination_number": 4.28, "oxygen_bond_angstrom": 1.873, "share_of_its_oxygens_on_Si": 0.38, "share_of_its_oxygens_on_Hf": 0.5}, "Zr": {"effective_coordination_number": 4.65, "oxygen_bond_angstrom": 2.038, "share_of_its_oxygens_on_Si": 0.25, "share_of_its_oxygens_on_Hf": 0.65}}, "Si_O_Si_bridges": 42, "oxygens_on_one_Si": 11, "O_O_bonds": 0}, "structure_from_the_learned_potentials": {"cell_angstrom": [10.5, 10.5, 29.0], "elements": "O O O O O O O O O Si O O Si Si O Si Si Si O O O O O O O Si O O O O O Si O O O O O O O O O O Si Si Si O Si O O O Si O O O Si Si O O Si Si Si O Si O Si Si O O Si O Si Si O Hf O O Hf Hf Hf O O Hf Hf O O O O Hf O O O O Hf Hf Hf Hf Hf O O O O Hf Hf O O O Hf O Hf O O O Hf Hf O O Hf O O Hf O Hf O O O Hf Hf O O O O O O Hf O O O O O O O O O O O Zr Ga O O O O O O O O O O Zr Zr Ga O Ga O Zr Ga O", "tags": "0110111011010100010100100010011100100001110011011111110100010000010011112111221212211112112211111122211222221222112122222212122111112212221211111111111111111111111111", "positions_angstrom": [[2.528, 2.356, 7.91], [1.848, 8.96, 13.491], [9.552, 0.211, 10.841], [9.384, 2.866, 5.637], [7.595, 6.642, 11.552], [10.035, 6.704, 12.561], [9.462, 9.834, 13.305], [5.701, 1.542, 8.295], [4.056, 2.079, 10.35], [2.422, 8.658, 9.563], [9.777, 0.232, 5.907], [2.882, 8.104, 11.05], [1.121, 2.605, 8.684], [9.537, 0.668, 12.409], [4.651, 5.591, 5.368], [5.046, 5.304, 8.522], [5.757, 1.38, 6.683], [10.033, 9.516, 9.862], [10.267, 6.33, 7.723], [8.387, 1.784, 12.641], [6.161, 8.542, 8.025], [0.676, 4.146, 8.528], [4.221, 9.481, 13.047], [8.3, 8.687, 6.356], [2.06, 7.514, 8.508], [2.782, 2.344, 6.292], [2.684, 0.511, 11.906], [6.246, 7.569, 5.582], [6.214, 5.723, 7.49], [9.578, 8.07, 10.396], [1.171, 9.629, 9.762], [9.184, 6.67, 11.165], [2.756, 3.814, 5.604], [6.211, 10.37, 6.208], [6.668, 2.261, 10.7], [10.495, 1.789, 7.843], [9.468, 9.701, 8.362], [2.093, 6.323, 6.198], [4.251, 1.66, 6.069], [3.814, 9.23, 8.933], [1.377, 2.047, 10.158], [5.476, 8.671, 10.776], [6.706, 8.83, 6.528], [8.045, 3.649, 6.224], [2.662, 10.331, 13.378], [6.158, 3.201, 13.208], [3.29, 5.213, 6.186], [4.681, 7.016, 12.733], [0.4, 1.443, 12.874], [4.782, 6.69, 9.344], [2.672, 1.935, 11.136], [5.476, 4.046, 9.386], [6.142, 0.586, 12.508], [6.652, 8.746, 13.757], [1.117, 7.121, 7.237], [6.826, 2.048, 12.303], [1.428, 1.684, 5.643], [7.371, 4.934, 5.396], [9.78, 4.975, 8.489], [0.974, 2.949, 13.083], [6.162, 5.963, 5.885], [6.855, 2.518, 6.247], [9.676, 9.382, 6.791], [8.59, 4.231, 7.664], [10.389, 1.69, 6.211], [5.126, 8.281, 9.202], [3.717, 4.89, 7.716], [0.492, 8.458, 6.546], [4.284, 8.294, 11.807], [9.375, 5.474, 10.009], [5.469, 2.446, 9.642], [5.75, 10.054, 13.658], [3.519, 8.966, 23.632], [3.72, 4.045, 18.13], [3.374, 2.604, 19.467], [8.798, 8.053, 17.648], [1.77, 2.566, 23.202], [1.77, 7.815, 23.2], [1.632, 6.468, 19.413], [7.021, 6.526, 23.569], [3.757, 2.732, 16.54], [3.519, 5.151, 22.102], [5.27, 7.814, 23.201], [1.912, 10.362, 17.892], [8.508, 3.064, 18.412], [8.05, 5.65, 17.718], [7.086, 5.347, 20.026], [0.023, 10.401, 22.101], [10.453, 7.798, 19.586], [1.198, 2.323, 17.396], [0.017, 3.716, 23.626], [5.268, 9.281, 21.813], [1.745, 1.285, 19.379], [5.048, 1.237, 19.562], [5.414, 6.591, 19.54], [0.168, 9.14, 17.974], [7.706, 6.919, 16.212], [1.845, 7.788, 17.948], [0.02, 6.527, 23.568], [3.521, 1.276, 23.575], [1.77, 4.03, 21.81], [0.016, 8.421, 14.188], [7.236, 9.574, 17.99], [8.772, 9.285, 21.809], [1.772, 1.304, 21.62], [8.773, 6.556, 21.614], [8.77, 2.564, 23.195], [0.021, 8.968, 23.626], [8.992, 1.423, 19.529], [7.017, 3.714, 23.622], [5.266, 1.302, 21.614], [7.021, 1.275, 23.566], [8.662, 6.763, 19.434], [3.476, 9.062, 17.578], [5.27, 6.553, 21.617], [6.829, 5.972, 14.497], [5.268, 2.565, 23.196], [8.769, 4.033, 21.807], [8.775, 1.305, 21.613], [0.019, 5.15, 22.1], [1.772, 6.552, 21.617], [7.02, 10.398, 22.1], [0.166, 0.068, 19.999], [3.52, 3.717, 23.628], [7.0, 7.965, 19.522], [7.019, 5.15, 22.1], [3.52, 10.399, 22.106], [10.398, 5.307, 19.687], [5.699, 2.752, 18.401], [5.324, 5.291, 17.953], [3.536, 5.483, 19.933], [3.442, 0.114, 20.037], [1.773, 9.279, 21.808], [8.771, 7.817, 23.197], [6.993, 0.4, 19.82], [3.52, 6.525, 23.572], [0.02, 1.275, 23.572], [5.267, 4.031, 21.806], [4.215, 8.04, 19.035], [7.02, 8.966, 23.626], [0.167, 2.578, 19.658], [4.997, 0.083, 17.854], [4.221, 5.132, 14.893], [9.944, 4.517, 16.158], [9.099, 10.475, 18.189], [10.472, 3.897, 17.969], [6.983, 4.096, 17.923], [2.58, 0.761, 14.659], [6.401, 8.267, 16.718], [5.281, 0.37, 14.924], [2.378, 3.08, 12.246], [1.887, 4.946, 17.996], [3.712, 8.148, 15.84], [9.253, 6.994, 14.98], [10.353, 4.048, 12.773], [0.22, 9.113, 15.982], [1.345, 3.337, 14.624], [3.378, 6.808, 14.508], [10.374, 5.264, 14.368], [6.682, 7.072, 13.012], [1.42, 6.503, 14.536], [2.155, 2.169, 15.797], [6.575, 3.519, 16.068], [5.717, 1.64, 16.39], [5.866, 4.368, 14.586], [7.279, 0.64, 16.746]]}, "structure_after_r2SCAN": {"cell_angstrom": [10.5, 10.5, 29.0], "elements": "O O O O O O O O O Si O O Si Si O Si Si Si O O O O O O O Si O O O O O Si O O O O O O O O O O Si Si Si O Si O O O Si O O O Si Si O O Si Si Si O Si O Si Si O O Si O Si Si O Hf O O Hf Hf Hf O O Hf Hf O O O O Hf O O O O Hf Hf Hf Hf Hf O O O O Hf Hf O O O Hf O Hf O O O Hf Hf O O Hf O O Hf O Hf O O O Hf Hf O O O O O O Hf O O O O O O O O O O O Zr Ga O O O O O O O O O O Zr Zr Ga O Ga O Zr Ga O", "tags": "0110111011010100010100100010011100100001110011011111110100010000010011112111221212211112112211111122211222221222112122222212122111112212221211111111111111111111111111", "positions_angstrom": [[2.528, 2.356, 7.91], [1.806, 8.761, 13.335], [9.501, 0.123, 10.84], [9.384, 2.866, 5.637], [7.623, 6.518, 11.545], [10.11, 6.596, 12.48], [9.446, 9.656, 13.288], [5.701, 1.542, 8.295], [4.09, 2.02, 10.344], [2.422, 8.622, 9.588], [9.777, 0.232, 5.907], [2.898, 7.95, 11.01], [1.121, 2.605, 8.684], [9.513, 0.507, 12.421], [4.651, 5.591, 5.368], [5.046, 5.304, 8.522], [5.757, 1.38, 6.683], [10.016, 9.453, 9.858], [10.267, 6.33, 7.723], [8.36, 1.612, 12.691], [6.161, 8.542, 8.025], [0.676, 4.146, 8.528], [4.21, 9.274, 12.972], [8.3, 8.687, 6.356], [2.06, 7.514, 8.508], [2.782, 2.344, 6.292], [2.715, 0.336, 11.794], [6.246, 7.569, 5.582], [6.214, 5.723, 7.49], [9.548, 8.0, 10.355], [1.155, 9.566, 9.808], [9.195, 6.599, 11.136], [2.756, 3.814, 5.604], [6.211, 10.37, 6.208], [6.706, 2.202, 10.674], [10.495, 1.789, 7.843], [9.468, 9.701, 8.362], [2.093, 6.323, 6.198], [4.251, 1.66, 6.069], [3.81, 9.231, 8.974], [1.397, 2.002, 10.139], [5.502, 8.562, 10.771], [6.706, 8.83, 6.528], [8.045, 3.649, 6.224], [2.656, 10.108, 13.246], [6.074, 2.92, 13.181], [3.29, 5.213, 6.186], [4.686, 6.788, 12.656], [0.405, 1.251, 12.839], [4.762, 6.682, 9.323], [2.701, 1.801, 11.095], [5.47, 4.039, 9.395], [6.175, 0.346, 12.333], [6.623, 8.534, 13.672], [1.117, 7.121, 7.237], [6.816, 1.843, 12.253], [1.428, 1.684, 5.643], [7.371, 4.934, 5.396], [9.78, 4.975, 8.489], [0.999, 2.743, 13.053], [6.162, 5.963, 5.885], [6.855, 2.518, 6.247], [9.676, 9.382, 6.791], [8.59, 4.231, 7.664], [10.389, 1.69, 6.211], [5.123, 8.27, 9.194], [3.717, 4.89, 7.716], [0.492, 8.458, 6.546], [4.308, 8.089, 11.756], [9.378, 5.408, 10.002], [5.489, 2.434, 9.644], [5.756, 9.856, 13.516], [3.519, 8.434, 23.493], [3.72, 3.624, 18.054], [3.372, 2.123, 19.343], [8.817, 7.623, 17.554], [1.77, 2.033, 23.063], [1.77, 7.282, 23.06], [1.633, 6.006, 19.288], [7.021, 5.993, 23.429], [3.794, 2.372, 16.44], [3.519, 4.618, 21.962], [5.27, 7.281, 23.061], [1.892, 9.959, 17.76], [8.508, 2.598, 18.284], [8.078, 5.218, 17.65], [7.07, 4.8, 19.871], [0.023, 9.868, 21.962], [10.464, 7.31, 19.474], [1.198, 1.924, 17.279], [0.017, 3.184, 23.486], [5.268, 8.748, 21.673], [1.735, 0.835, 19.261], [5.034, 0.769, 19.43], [5.417, 6.164, 19.417], [0.173, 8.698, 17.869], [7.747, 6.474, 16.137], [1.875, 7.371, 17.869], [0.02, 5.994, 23.429], [3.521, 0.744, 23.435], [1.77, 3.497, 21.671], [0.006, 8.173, 14.05], [7.256, 9.141, 17.842], [8.772, 8.752, 21.669], [1.772, 0.771, 21.481], [8.773, 6.023, 21.475], [8.77, 2.031, 23.056], [0.021, 8.435, 23.487], [8.986, 0.959, 19.398], [7.017, 3.182, 23.482], [5.266, 0.769, 21.475], [7.021, 0.742, 23.426], [8.681, 6.306, 19.329], [3.468, 8.686, 17.517], [5.27, 6.02, 21.477], [6.81, 5.654, 14.414], [5.268, 2.032, 23.056], [8.769, 3.5, 21.668], [8.775, 0.772, 21.473], [0.019, 4.617, 21.961], [1.772, 6.019, 21.477], [7.02, 9.866, 21.96], [0.166, -0.426, 19.86], [3.52, 3.185, 23.488], [7.022, 7.481, 19.436], [7.019, 4.617, 21.96], [3.52, 9.867, 21.966], [10.404, 4.819, 19.582], [5.71, 2.336, 18.354], [5.306, 4.881, 17.832], [3.542, 5.006, 19.81], [3.437, -0.39, 19.886], [1.773, 8.746, 21.669], [8.771, 7.284, 23.057], [6.994, -0.082, 19.672], [3.52, 5.992, 23.432], [0.02, 0.743, 23.432], [5.267, 3.498, 21.666], [4.252, 7.613, 18.924], [7.02, 8.433, 23.486], [0.154, 2.105, 19.547], [4.993, -0.311, 17.7], [4.2, 4.852, 14.854], [9.943, 4.253, 16.099], [9.114, 10.057, 18.032], [10.456, 3.456, 17.857], [6.982, 3.712, 17.951], [2.585, 0.498, 14.546], [6.422, 7.8, 16.617], [5.291, 0.231, 14.74], [2.424, 2.877, 12.269], [1.882, 4.51, 17.885], [3.715, 7.88, 15.738], [9.229, 6.71, 14.854], [10.407, 3.862, 12.708], [0.235, 8.719, 15.89], [1.348, 3.1, 14.603], [3.387, 6.524, 14.427], [10.393, 5.026, 14.331], [6.667, 6.838, 12.998], [1.432, 6.267, 14.463], [2.182, 1.862, 15.698], [6.602, 3.195, 16.024], [5.779, 1.308, 16.306], [5.832, 4.06, 14.573], [7.271, 0.173, 16.581]]}, "run_times": ["melt and quench of 2 cells with the learned potential PET-MAD, 64 runs (166 atoms): 2,154 to 4,766 s each on 4 vCPUs (AMD EPYC, Intel Xeon).", "r²SCAN relaxation, 128 runs (166 atoms): 99 to 749 s each on 16 vCPUs (AMD EPYC, Intel Xeon).", "HSE06 single point, 4 runs (166 atoms): 464 to 892 s each on 16 vCPUs (AMD EPYC, Intel Xeon)."]}